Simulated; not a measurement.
{"series": "Hf0.5Zr0.5O2 with 4 X on cation sites, 2 Si on cation sites and 2 anion vacancies, in a cell of 32 formula units, stress-free", "what_changes": "the element X", "about": "These values are gathered from the members' own records, and the series may have further members that aren't given here. A pair of members is compared in the methods that have both. The methods disagree on it if two put it in opposite orders, each by more than any stated margin, and it's otherwise too close to tell if one is within that margin. Signs are counted likewise. A percentage is null where the mean size is within the margin. Agreement between methods doesn't show that they're right.", "quantities": [{"quantity": "the monoclinic (P2₁/c) phase's energy over the polar phase's, in meV per formula unit", "methods_and_checks": ["DFT, from structures that the learned potential PET-MAD proposed. Each semilocal functional has its own relaxations, and any other method is a single point on those of r²SCAN+rVV10. The nearest checks against measurements follow, for r²SCAN+rVV10. The tetragonal phase's energy over the monoclinic's at 0 K, against the heats of that change in hot HfO2 and ZrO2: 28% too high on 2 values (mark 30%); the change is 98% off. This missed our marks. Whether the dopants with which one lab found a high remanent polarisation (Y, La, Sr, Ba, Nd, Sm and Er) favour polar over monoclinic HfO2, at 6.25%, more than those with a low one (Al, Ga, In, Mg, Co and Ni): 42 of 42 pairs go the right way. This met our marks. The order within either group wasn't tested. Which way HfO2's phases move with more Y, Sr, Ba, Mg or Ce, against experiment: 5 of 6 go the right way. This met our marks. The wrong one is Mg's."], "members": [{"member": "Al", "note": "Its own record lists a doubt. The cell that is listed as the polar phase is strongly distorted, and lies 26% of the way to the monoclinic phase.", "r²SCAN": -96.9, "PBEsol": -84.9, "LDA": -71.3, "HSE06": -112.9}, {"member": "La", "r²SCAN+rVV10": 21.1, "r²SCAN": 9.1, "PBEsol": 6.1, "LDA": 16.1, "HSE06": -1.4}, {"member": "Gd", "note": "Its own record lists a doubt. Of two searches for the stress-free polar phase, before any neutral vacancy was added, the less distorted cell was kept, which lay 20% of the way to another phase or variant. The other, at 33%, was 4 meV per formula unit lower in r²SCAN+rVV10.", "r²SCAN+rVV10": 1.7, "r²SCAN": -15.8, "PBEsol": -17.8, "LDA": -2.2, "HSE06": -27.6}]}, {"quantity": "the tetragonal (P4₂/nmc) phase's energy over the polar phase's, in meV per formula unit", "methods_and_checks": ["DFT, from structures that the learned potential PET-MAD proposed. Each semilocal functional has its own relaxations, and any other method is a single point on those of r²SCAN+rVV10. The nearest checks against measurements follow, for r²SCAN+rVV10. The tetragonal phase's energy over the monoclinic's at 0 K, against the heats of that change in hot HfO2 and ZrO2: 28% too high on 2 values (mark 30%); the change is 98% off. This missed our marks. Whether the dopants with which one lab found a high remanent polarisation (Y, La, Sr, Ba, Nd, Sm and Er) favour polar over monoclinic HfO2, at 6.25%, more than those with a low one (Al, Ga, In, Mg, Co and Ni): 42 of 42 pairs go the right way. This met our marks. The order within either group wasn't tested. Which way HfO2's phases move with more Y, Sr, Ba, Mg or Ce, against experiment: 5 of 6 go the right way. This met our marks. The wrong one is Mg's."], "members": [{"member": "Al", "note": "Its own record lists a doubt. The cell that is listed as the polar phase is strongly distorted, and lies 26% of the way to the monoclinic phase. The cell that is listed as tetragonal is so only on average. It has distorted with the cell's own period, and only 56% of the Hf and Zr that could have eight bonds keep them. An undistorted tetragonal phase would lie higher.", "r²SCAN": -107.1, "PBEsol": -94.4, "LDA": -98.3, "HSE06": -112.3}, {"member": "La", "note": "Its own record lists a doubt. The cell that is listed as tetragonal is so only on average. It has distorted with the cell's own period, and only 41% of the Hf and Zr that could have eight bonds keep them. An undistorted tetragonal phase would lie higher.", "r²SCAN+rVV10": -48.7, "r²SCAN": -43.1, "PBEsol": -51.1, "LDA": -62.7, "HSE06": -49.6}, {"member": "Gd", "note": "Its own record lists a doubt. Of two searches for the stress-free polar phase, before any neutral vacancy was added, the less distorted cell was kept, which lay 20% of the way to another phase or variant. The other, at 33%, was 4 meV per formula unit lower in r²SCAN+rVV10. The cell that is listed as tetragonal is so only on average. It has distorted with the cell's own period, and only 51% of the Hf and Zr that could have eight bonds keep them. An undistorted tetragonal phase would lie higher.", "r²SCAN+rVV10": -60.8, "r²SCAN": -54.1, "PBEsol": -55.0, "LDA": -68.7, "HSE06": -54.5}]}, {"quantity": "the polar phase's gap, in eV", "methods_and_checks": ["DFT, from structures that the learned potential PET-MAD proposed. Each semilocal functional has its own relaxations, and any other method is a single point on those of r²SCAN+rVV10. The gap counts a defect's level. The nearest checks against measurements follow. The HSE06 gap, against a film of Hf0.5Zr0.5O2: 6% too high on 1 value (mark 10%). This met our marks."], "members": [{"member": "Al", "note": "Its own record lists a doubt. The cell that is listed as the polar phase is strongly distorted, and lies 26% of the way to the monoclinic phase.", "r²SCAN+rVV10": 3.68, "r²SCAN": 3.69, "PBEsol": 3.27, "LDA": 3.25, "HSE06": 4.78}, {"member": "La", "r²SCAN+rVV10": 4.18, "r²SCAN": 4.24, "PBEsol": 3.69, "LDA": 3.63, "HSE06": 5.31}, {"member": "Gd", "note": "Its own record lists a doubt. Of two searches for the stress-free polar phase, before any neutral vacancy was added, the less distorted cell was kept, which lay 20% of the way to another phase or variant. The other, at 33%, was 4 meV per formula unit lower in r²SCAN+rVV10.", "r²SCAN+rVV10": 4.35, "r²SCAN": 4.35, "PBEsol": 3.85, "LDA": 3.86, "HSE06": 5.47}], "agreement": {"margin": 0.03, "all methods": {"on_each_member's_sign": {"agree": 3, "disagree": 0}, "on_each_pair's_order": {"agree": 3, "disagree": 0}}, "r²SCAN against r²SCAN+rVV10": {"on_each_member's_sign": {"agree": 3, "disagree": 0}, "on_each_pair's_order": {"agree": 3, "disagree": 0}, "mean_difference": 0.0233, "mean_absolute_difference_as_percent_of_the_mean_size": 0.6, "mean_absolute_difference_in_changes_between_members_as_percent_of_their_mean_size": 9.0}, "PBEsol against r²SCAN+rVV10": {"on_each_member's_sign": {"agree": 3, "disagree": 0}, "on_each_pair's_order": {"agree": 3, "disagree": 0}, "mean_difference": -0.467, "mean_absolute_difference_as_percent_of_the_mean_size": 11.5, "mean_absolute_difference_in_changes_between_members_as_percent_of_their_mean_size": 13.4}, "LDA against r²SCAN+rVV10": {"on_each_member's_sign": {"agree": 3, "disagree": 0}, "on_each_pair's_order": {"agree": 3, "disagree": 0}, "mean_difference": -0.49, "mean_absolute_difference_as_percent_of_the_mean_size": 12.0, "mean_absolute_difference_in_changes_between_members_as_percent_of_their_mean_size": 17.9}, "HSE06 against r²SCAN+rVV10": {"on_each_member's_sign": {"agree": 3, "disagree": 0}, "on_each_pair's_order": {"agree": 3, "disagree": 0}, "mean_difference": 1.12, "mean_absolute_difference_as_percent_of_the_mean_size": 27.4, "mean_absolute_difference_in_changes_between_members_as_percent_of_their_mean_size": 4.5}}}]}